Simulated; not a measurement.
{"formula": "NbNiPt2", "space_group": "Pmmn", "property": "relaxed structure and formation energy", "method": {"name": "r²SCAN", "program": "dft", "known_error": "On alloys and other crystals with few anions or none in our tests, it missed measured formation enthalpies by 0.05 eV per atom and volumes by 1.5% on average. Its competing phases and elements may have used one too. Put on one zero, their energies agreed within 0.13 meV per atom in nine of ten, but about one magnetic run in fifty ended in another state."}, "notes": ["A learned potential took the relaxation's first steps, and DFT finished it. No distortion of lower symmetry was looked for, except any that an order of spins or orbitals brings, so the crystal may be unstable against one.", "The values with spin–orbit coupling rest on a further run, with no atom moved. All the others leave it out.", "The hull is built from a list of measured and predicted phases of these elements, in the same method. Most of those were relaxed by a learned potential and then loosely by DFT, which in a few left the potential's cell as it was.", "In our tests the cohesive energies of 22 transition metals missed by 0.4 eV per atom on average, and a compound carries its elements' errors in proportion.", "The states at the Fermi level are averaged over about 0.1 eV.", "The formation energy is relative to bcc Nb, ferromagnetic fcc Ni and fcc Pt.", "Our list of phases has no other structure of this formula, so none was compared."], "values": {"formation_energy_eV_per_atom": -0.651, "energy_above_hull_meV_per_atom": 0, "cohesive_energy_eV_per_atom": 6.26, "band_gap_eV": 0.0, "states_at_fermi_level_per_eV_per_atom": 0.48, "unenhanced_sommerfeld_coefficient_mJ_per_K2_per_mol_of_atoms": 1.14, "density_g_per_cm3": 15.49, "volume_Å3_per_atom": 14.52, "magnetic_order": "none", "formation_energy_with_spin_orbit_eV_per_atom": -0.641, "band_gap_with_spin_orbit_eV": 0.0, "states_at_fermi_level_with_spin_orbit_per_eV_per_atom": 0.5, "dimensions_of_bonding": 3, "is_polar": false, "nearest_neighbours_Å": {"Nb–Pt": 2.67, "Nb–Ni": 2.7}, "neighbours": {"Nb": "8 Pt (2 at 2.67, 4 at 2.74 and 2 at 2.85 Å) and 4 Ni (2 at 2.70 and 2 at 2.72 Å) [anticuboctahedron]", "Ni": "4 Nb (2 at 2.70 and 2 at 2.72 Å) and 8 Pt (4 at 2.71, 2 at 2.74 and 2 at 2.79 Å) [anticuboctahedron]", "Pt": "4 Nb (1 at 2.67, 2 at 2.74 and 1 at 2.85 Å), 4 Pt (1 at 2.71, 1 at 2.73 and 2 at 2.78 Å) and 4 Ni (2 at 2.71, 1 at 2.74 and 1 at 2.79 Å) [anticuboctahedron]"}, "shortest_distances_of_other_pairs_Å": {"Nb–Nb": 3.8, "Ni–Ni": 3.87}, "lowest_mixture_of_other_formulas": [{"formula": "NbPt2", "space_group": "Immm", "share_of_atoms": 0.375, "formation_energy_eV_per_atom": -0.77, "structure_is_from": "the Materials Project"}, {"formula": "NbNi4Pt", "space_group": "F-43m", "share_of_atoms": 0.375, "formation_energy_eV_per_atom": -0.363, "structure_is_from": "Alexandria"}, {"formula": "NbPt3", "space_group": "Pmmn", "share_of_atoms": 0.25, "formation_energy_eV_per_atom": -0.724, "structure_is_from": "the Materials Project"}], "energy_above_that_mixture_meV_per_atom": -45}, "structure": {"origin_choice": 2, "cell": {"a": 4.441, "b": 5.436, "c": 4.812}, "sites": [["Nb", "2a", 0.25, 0.25, 0.1521], ["Ni", "2b", 0.25, 0.75, 0.1682], ["Pt", "4e", 0.25, 0.4989, 0.6743]], "relaxed_in": "r²SCAN", "before_relaxation": {"source": "a guess, made by putting other elements into another crystal's structure, and relaxing or resizing it with learned potentials", "space_group": "Pmmn", "origin_choice": 2, "cell": {"a": 4.462, "b": 5.452, "c": 4.82}, "sites": [["Nb", "2a", 0.25, 0.25, 0.1511], ["Ni", "2b", 0.25, 0.75, 0.1704], ["Pt", "4e", 0.25, 0.5005, 0.6731]]}}, "notes_on_the_results": {"notes": ["The relaxed crystal is itself among the listed phases, one built by analogy with a form of TaNiPt₂.", "No lower state came from starting with parallel or opposed spins."]}, "run_times": {"relaxation_and_ground_state": ["The learned potential PET-OMat, first guess at the structure, which DFT may not use (8 atoms): 11 s on 4 vCPUs (Intel Xeon).", "r²SCAN single point, 9 runs: from 17 s (8 atoms, 256 k-points, light settings) to 45 s (16 atoms, 128 k-points, spin-polarised, light settings) on 4 vCPUs (AMD EPYC), summing to 4.0 min.", "r²SCAN single point, 2 runs (16 atoms, 128 k-points, spin-polarised, light settings): 19 to 23 s each on 16 vCPUs (AMD EPYC).", "r²SCAN relaxation (8 atoms, 336 k-points, 5 steps): 10 s on 16 vCPUs (AMD EPYC).", "r²SCAN single point with band energies (8 atoms, 360 k-points, bands at 320 k-points): 9 s on 16 vCPUs (AMD EPYC).", "r²SCAN single point with density of states (8 atoms, 192 k-points, 1,536-point k-mesh for the density of states): 11 s on 16 vCPUs (AMD EPYC).", "r²SCAN+SOC single point with density of states (8 atoms, 192 k-points, 1,536-point k-mesh for the density of states): 29 s on 16 vCPUs (AMD EPYC).", "Together these used 44 vCPU-minutes."]}}